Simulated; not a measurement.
{"formula": "Ba2SnTe2Se2", "space_group": "P2_1/m", "property": "refractive index and optical absorption", "method": {"name": "r²SCAN+rVV10 by independent particles, moved to HSE06's gap, without excitons, local fields, phonons or spin–orbit coupling", "program": "dft", "known_error": "In our tests on 54 crystals with direct gaps over 1.2 eV, it missed the refractive index measured below the gap by 3% on average, while Abbe numbers were about a quarter too high, and absorption near the edge was often only half the measured."}, "notes": ["If p, d or f levels of Te form a band edge, spin–orbit coupling mixes them, which can brighten a weak or forbidden transition, though not one that parity forbids, and can shrink the spread between polarisations.", "The onsets share the error of HSE06's gap. In our tests on 150 semiconductors to which it gave 1 to 4 eV, HSE06 missed the measured gap by 0.3 eV on average, and was up to about 1 eV too narrow in ionic ones.", "The remaining notes are on the crystal's structure and ground state.", "Without spin–orbit coupling, a narrow gap in r²SCAN+rVV10 of a compound of Sb, Te, Hg or Tl can be too wide as well as too narrow.", "With spin–orbit coupling a gap in r²SCAN+rVV10 is usually too narrow, so it needn't be nearer the real one than the gap without."], "caution": "Some of these results are doubtful; see the notes after them.", "values": {"refractive_index_at_long_wavelengths": 2.58, "electronic_permittivity": 6.64, "refractive_index_at_589_nm": 2.94, "refractive_index_at_589_nm_by_polarisation": {"along b": 2.68, "perpendicular to the bc plane": 2.84, "along c": 3.27}, "birefringence_at_long_wavelengths": 0.214, "birefringence_at_589_nm": 0.59, "abbe_number": null, "onset_of_direct_absorption_at_1_per_μm_eV": 1.74, "onset_above_band_gap_eV": 0.3, "onset_of_direct_absorption_at_10_per_μm_eV": 2.5, "direct_absorption_at_589_nm_per_μm": 1.3, "efficiency_of_an_ideal_solar_cell_0.5_μm_thick_by_direct_absorption_percent": 20.7}, "structure": {"cell": {"a": 7.681, "b": 7.309, "c": 9.209, "beta": 107.44}, "sites": [["Ba", "2e", 0.2125, 0.25, 0.0498], ["Ba", "2e", 0.226, 0.25, 0.5604], ["Sn", "2e", 0.7702, 0.25, 0.6898], ["Te", "2e", 0.5894, 0.25, 0.3868], ["Te", "2e", 0.6021, 0.25, 0.9112], ["Se", "4f", 0.0012, 0.0105, 0.2528]], "relaxed_in": "r²SCAN+rVV10", "starting_structure": "a guess, made by putting other elements into another crystal's structure, and relaxing or resizing it with learned potentials"}, "ground_state": {"method": "r²SCAN+rVV10", "program": "dft", "energy_above_hull_meV_per_atom": 0, "magnetic_order": "none"}, "notes_on_the_results": {"notes": ["Every transition is moved up by 0.41 eV, which makes the least direct gap 1.59 eV, as in HSE06. The band gap in HSE06 is 1.43 eV, and without phonons nothing is absorbed between the two.", "The transition across r²SCAN+rVV10's least direct gap, at Γ, is weak: its Kane energy 2|p|²/m is 0.81 eV, as a mean over polarisations. The first transition at that point whose mean Kane energy is 1 eV or more lies 0.54 eV higher.", "Some polarisation reaches 1 per μm at 1.61 eV, and at 2.15 eV all of them do, a spread of 0.54 eV. The first polarisation lies along b and the last at 52° from a, 90° apart.", "Up to 9 eV, the mean ε₂, smoothed, has a peak of 11 at 5.5 eV.", "Light of 589 nm lies above the direct gap, so the index there is the real part of a complex one, which we haven't tested and which can change fast with the wavelength. The mean index rises by 0.2864 from 656 to 486 nm, for an Abbe number of 6.8, which doesn't count, since the crystal absorbs at or near those wavelengths.", "Sunlight (AM1.5G) offers 31.5 mA/cm² above the band gap of 1.43 eV, of which a film 500 nm thick on a mirror, with no reflection at its front, absorbs 20.0 by direct transitions. With only the radiative loss of a perfect absorber with that gap, a film's efficiency would be 20.7%.", "Spin–orbit coupling, which is left out, narrows the least direct gap by 0.12 eV, and may move the onsets by as much."]}, "run_times": {"this_property": ["HSE06 single point with band energies (14 atoms, 36 k-points, bands at 4 k-points): 43 s on 32 vCPUs (AMD EPYC).", "r²SCAN+rVV10 single point with independent-particle optics, 2 runs (14 atoms, 36 k-points): 52 s (1 k-point for the optics, 44 empty bands) and 19 min (104 empty bands) on 4 vCPUs (AMD EPYC).", "Together these used 1.7 vCPU-hours."]}}